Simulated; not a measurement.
{"formula": "LiPb2YSe4", "space_group": "P2/m", "property": "refractive index and optical absorption", "method": {"name": "r²SCAN with spin–orbit coupling, by independent particles, with the shift that would give HSE06's gap without the coupling, and without excitons, local fields or phonons", "program": "dft", "known_error": "In our tests it missed 15 measured gaps of compounds of Tl, Pb or Bi by 0.4 eV on average, mostly too low, and eight refractive indices were 4% too high."}, "notes": ["Each transition is smeared by 0.1 eV, which limits how well an onset is placed.", "The remaining notes are on the crystal's structure and ground state.", "Without spin–orbit coupling, the gap in r²SCAN+rVV10 of a compound of Pb, Bi or Po can be far wider than the real one, as it is in PbTe and Bi₂Te₃.", "With spin–orbit coupling a gap in r²SCAN+rVV10 is usually too narrow, so it needn't be nearer the real one than the gap without."], "caution": "Some of these results are doubtful; see the notes after them.", "structure": {"cell": {"a": 7.148, "b": 4.18, "c": 7.343, "beta": 108.61}, "sites": [["Li", "1a", 0, 0, 0], ["Pb", "1f", 0, 0.5, 0.5], ["Pb", "1g", 0.5, 0, 0.5], ["Y", "1e", 0.5, 0.5, 0], ["Se", "2m", 0.2557, 0, 0.7744], ["Se", "2n", 0.2445, 0.5, 0.2273]], "relaxed_in": "r²SCAN+rVV10", "starting_structure": "a calculated one from the Alexandria database"}, "values": {"refractive_index_at_long_wavelengths": 3.13, "electronic_permittivity": 9.77, "refractive_index_at_589_nm": 3.73, "refractive_index_at_589_nm_by_polarisation": {"at 30° from a": 3.63, "along b": 3.65, "at 11° from c": 3.92}, "birefringence_at_long_wavelengths": 0.151, "birefringence_at_589_nm": 0.297, "abbe_number": null, "onset_of_direct_absorption_at_1_per_μm_eV": 1.43, "onset_above_band_gap_eV": 0.25, "onset_of_direct_absorption_at_10_per_μm_eV": 2.57, "direct_absorption_at_589_nm_per_μm": 5.4, "efficiency_of_an_ideal_solar_cell_0.5_μm_thick_by_direct_absorption_percent": 23.6}, "ground_state": {"method": "r²SCAN+rVV10", "program": "dft", "energy_above_hull_meV_per_atom": 53, "magnetic_order": "none"}, "notes_on_the_results": {"notes": ["Every transition is moved up by 0.23 eV, which without the coupling would make the least direct gap 1.59 eV, as in HSE06. The coupling narrows r²SCAN's least direct gap by 0.40 eV, to 0.97 eV, which the shift makes 1.20 eV. It narrows r²SCAN's band gap by 0.36 eV, and the same change turns the 1.54 eV in HSE06 into 1.18 eV.", "Some polarisation reaches 1 per μm at 1.39 eV, and at 1.89 eV all of them do, a spread of 0.49 eV. The first polarisation lies nearly perpendicular to the bc plane and the last nearly perpendicular to the ab plane, 84° apart. In between, the strongest absorption falls back to 0.78 per μm, at 1.58 eV.", "Up to 8 eV, the mean ε₂, smoothed by 0.1 eV, has a peak of 16 at 4.6 eV.", "Light of 589 nm lies above the direct gap, so the index there is the real part of a complex one, which we haven't tested and which can change fast with the wavelength. The mean index rises by 0.3810 from 656 to 486 nm, for an Abbe number of 7.2, which doesn't count, since the crystal absorbs at or near those wavelengths.", "Sunlight (AM1.5G) offers 41.0 mA/cm² above the band gap of 1.18 eV, of which a film 500 nm thick on a mirror, with no reflection at its front, absorbs 29.2. With only the radiative loss of a perfect absorber with that gap, a film's efficiency would be 23.6%.", "Without the coupling, by the same functional and shift, absorption would reach 1 per μm at 2.34 eV, which is 0.80 eV above its band gap of 1.54 eV; the spread between polarisations would be 0.24 eV; at 589 nm the absorption would be 0.34 per μm and the index 3.40; a film's efficiency would be 12.9%."]}, "run_times": {"this_property": ["r²SCAN single point, 2 runs (8 atoms): 10 s (50 k-points) and 18 s (200 k-points) on 4 vCPUs (Intel Xeon).", "r²SCAN single point with band energies, 2 runs (8 atoms, 50 k-points): 17 s (bands at 33 k-points) and 31 s (bands at 114 k-points) on 4 vCPUs (Intel Xeon).", "HSE06 single point with band energies (8 atoms, 80 k-points, bands at 4 k-points): 39 s on 16 vCPUs (Intel Xeon).", "r²SCAN+SOC single point with band energies (8 atoms, 50 k-points, with a search for the band edges over many further k-points): 15 s on 16 vCPUs (AMD EPYC).", "r²SCAN+SOC single point with independent-particle optics (8 atoms, 252 k-points, 2,016-point k-mesh for the optics, 194 bands): 12 min on 16 vCPUs (Intel Xeon).", "r²SCAN single point with independent-particle optics (8 atoms, 252 k-points, 2,016-point k-mesh for the optics, 97 bands): 37 s on 16 vCPUs (AMD EPYC).", "r²SCAN single point with independent-particle optics (8 atoms, 80 k-points, 97 bands, k·p interpolation between the k-points): 58 s on 4 vCPUs (Intel Xeon).", "Together these used 3.7 vCPU-hours."]}}